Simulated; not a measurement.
{"material": "amorphous Ge₃₆As₁₈Te₄₆", "family": "selector and phase-change alloys", "design": {"base": "Te", "second": "Ge", "second_percent": 36, "third": "As", "third_percent": 18, "fourth": null, "fourth_percent": 0}, "nominal_atomic_percent": {"As": 18.0, "Ge": 36.0, "Te": 46.0}, "method": "One cell of this glass, which learned potentials quenched from the melt and DFT then relaxed. One cell's values scatter about the glass's. The melts were cooled under a load, which was chosen to bring six trial glasses near their measured densities. So fast a quench leaves more disorder than a real glass has, and the composition may really crystallise or unmix. VASP then calculated the cells in r²SCAN+rVV10 at one k-point, without spin. A cell counts as relaxed if no force is over 0.15 eV/Å. A learned potential proposes how the ions follow a strain or a field, and directions in which it slides are pinned. That can leave one cell's modulus a fifth too high. The moduli are Voigt's averages, an upper bound. Neighbours are counted within 0.4 Å of the sum of their covalent radii but not across four-membered rings, and their means are over the atoms. The mean bond length averages each kind of bond's median. The formation energy is from the elements' crystals and molecules, whose runs had their own cutoff and k-meshes, with no correction. The electrons' responses are plain r²SCAN's. The spectrum is of independent electrons on a finer mesh, with the empty bands raised by HSE06's shift. Tauc's line is fitted where α is 100,000 to 400,000 per cm. The index is at 1550 nm, from that spectrum alone. The index leaves out the defects' absorption, below the Tauc gap or under 0.25 eV in r²SCAN. A nearly gapless cell's index can be a fifth from the others'.", "check_against_measurements": {"summary": "Against measurements on chalcogenide films and glasses, this method's mean error, and its root-mean-square error in a change, were: density 3% low and 4% (32 cases, and 1 with no value); Young's modulus 14% low and 20% (32 cases); index 7% high and 11% (18 cases); dielectric constant κ 4% high and 24% (8 cases, and 2 with no value); Tauc gap 22% low and 29% (27 cases). Over amorphous materials of all sorts, they were 1% high and 2% for 50 bond lengths, and 1% high and 13% for 53 coordination numbers. Between like materials the Tauc gap did no better than predicting no change. There were too few cases to judge dielectric constant κ. No formation energy or thermal conductivity was compared.", "properties": {"density": {"bar": "met", "least_change_taken_as_resolved": "10%"}, "Young's modulus": {"bar": "missed, with an error in a change of 20%, against a bar of 13% and 44% for predicting no change", "least_change_taken_as_resolved": "22%"}, "refractive index": {"bar": "missed, with an error in a change of 11%, against a bar of 3.5% and 22% for predicting no change", "least_change_taken_as_resolved": "13%"}, "mean bond length": {"bar": "missed, with an error in a change of 2.7% among films, against a bar of 2% and 22% for predicting no change", "least_change_taken_as_resolved": "4%"}, "mean coordination number": {"bar": "missed, with an error in a change of 13% (15% among films), against a bar of 10% and 69% for predicting no change", "least_change_taken_as_resolved": "17%"}}, "failed": {"Tauc gap, between like materials": "an error in a change of 29%, against a bar of 9% and 24% for predicting no change"}}, "atoms_in_the_cell": {"As": 18, "Ge": 36, "Te": 46}, "density_g_per_cm3": 5.17, "youngs_modulus_gpa": 20.372, "mean_coordination": 2.92, "mean_bond_length_angstrom": 2.619, "formation_energy_ev_per_atom": 0.066, "static_dielectric_constant": 19.58, "refractive_index": 4.107, "tauc_gap_ev": 0.576, "bulk_modulus_gpa": 17.26, "shear_modulus_gpa": 7.816, "electronic_dielectric_constant": 13.652, "hse06_gap_between_levels_at_gamma_ev": 0.882, "failures": [], "structure_from_the_learned_potential": {"cubic_cell_side_angstrom": 14.567, "positions_angstrom": {"As": [[7.653, 13.219, 8.913], [2.594, 3.546, 13.313], [13.232, 5.106, 6.017], [6.56, 8.298, 9.5], [5.905, 1.813, 7.74], [6.194, 7.189, 11.66], [10.677, 12.31, 7.049], [9.779, 13.758, 12.448], [1.774, 6.194, 6.751], [9.335, 10.9, 14.323], [8.361, 11.388, 7.341], [8.906, 6.29, 3.601], [4.166, 2.809, 6.241], [0.808, 4.943, 4.899], [2.003, 1.23, 13.762], [11.301, 12.241, 13.679], [4.579, 7.286, 8.398], [0.778, 10.076, 14.393]], "Ge": [[8.566, 7.42, 1.398], [5.237, 6.764, 2.321], [6.628, 3.854, 8.891], [2.753, 4.161, 7.696], [8.132, 5.563, 14.34], [13.568, 10.898, 5.335], [0.224, 0.07, 2.971], [12.359, 10.481, 7.597], [8.661, 12.229, 1.706], [2.803, 9.679, 10.919], [2.956, 10.344, 6.982], [9.043, 3.881, 2.885], [9.344, 0.749, 4.541], [0.056, 1.321, 0.802], [3.69, 8.548, 5.285], [8.465, 12.179, 10.985], [9.897, 14.07, 8.558], [11.956, 2.69, 7.615], [11.209, 7.988, 12.733], [12.528, 7.333, 5.194], [2.029, 4.372, 0.997], [11.344, 13.966, 5.309], [11.953, 11.108, 11.551], [14.316, 1.532, 11.547], [11.242, 14.396, 10.548], [12.781, 4.203, 13.769], [5.104, 10.179, 10.151], [0.252, 8.228, 12.946], [7.607, 8.883, 12.942], [1.797, 1.468, 4.688], [8.133, 5.67, 11.885], [7.196, 0.673, 1.456], [2.778, 12.329, 3.807], [3.084, 8.994, 0.064], [3.869, 0.577, 0.809], [6.1, 6.548, 6.643]], "Te": [[4.326, 5.003, 9.729], [9.767, 0.034, 1.602], [13.193, 8.832, 10.947], [8.223, 5.498, 7.679], [2.087, 11.526, 12.649], [2.651, 7.377, 12.212], [6.389, 8.813, 5.541], [10.578, 5.979, 11.075], [11.457, 6.418, 2.97], [10.735, 8.532, 6.626], [9.709, 3.633, 0.378], [2.498, 6.859, 1.843], [9.869, 10.09, 10.28], [6.037, 1.429, 13.861], [13.185, 6.92, 14.448], [9.414, 1.714, 7.35], [11.075, 2.799, 4.069], [2.255, 0.339, 8.607], [11.839, 2.345, 10.445], [1.56, 12.852, 1.619], [6.274, 11.253, 12.275], [14.539, 8.739, 4.26], [0.344, 4.21, 12.078], [13.27, 0.511, 6.713], [3.275, 2.673, 2.59], [0.805, 2.757, 8.648], [3.807, 10.096, 3.097], [6.149, 12.881, 1.867], [1.241, 12.22, 5.984], [7.627, 3.183, 11.168], [6.896, 2.437, 3.403], [5.697, 4.955, 0.424], [6.488, 8.94, 0.956], [9.222, 10.835, 3.805], [7.308, 12.465, 5.2], [13.34, 12.904, 10.277], [4.634, 11.931, 8.275], [12.75, 12.728, 3.404], [4.918, 5.007, 4.905], [14.103, 3.811, 1.61], [12.66, 1.044, 13.711], [1.266, 9.545, 8.817], [4.487, 1.224, 9.915], [4.03, 14.399, 4.708], [10.577, 9.152, 1.336], [14.199, 5.973, 8.308]]}}, "structure_relaxed_by_dft": {"cubic_cell_side_angstrom": 14.672, "positions_angstrom": {"As": [[7.669, 13.39, 8.875], [2.505, 3.422, 13.463], [13.293, 4.997, 6.145], [6.455, 8.423, 9.752], [6.073, 1.929, 7.76], [5.979, 7.346, 11.905], [10.704, 12.453, 7.0], [9.713, 13.84, 12.411], [1.797, 6.227, 6.802], [9.321, 10.967, 14.405], [8.349, 11.562, 7.292], [8.937, 6.352, 3.516], [4.222, 2.885, 6.384], [0.763, 4.92, 4.997], [1.929, 1.124, 13.992], [11.227, 12.352, 13.666], [4.634, 7.291, 8.519], [0.621, 9.945, 14.299]], "Ge": [[8.635, 7.468, 1.267], [5.316, 6.78, 2.175], [6.822, 3.892, 9.062], [2.802, 4.234, 7.868], [8.277, 5.707, 14.163], [13.668, 10.894, 5.402], [0.239, 14.665, 2.953], [12.363, 10.61, 7.629], [8.635, 12.343, 1.665], [2.821, 9.784, 10.986], [2.949, 10.282, 7.031], [9.118, 3.943, 2.802], [9.434, 0.831, 4.568], [14.628, 1.335, 0.857], [3.811, 8.503, 5.336], [8.393, 12.267, 10.954], [9.948, 14.212, 8.531], [12.276, 2.632, 7.719], [11.376, 7.879, 12.949], [12.586, 7.309, 5.334], [2.036, 4.371, 1.044], [11.494, 14.167, 5.33], [11.89, 11.164, 11.568], [14.335, 1.513, 11.71], [11.262, 14.451, 10.562], [12.767, 4.372, 13.989], [5.055, 10.381, 10.187], [0.319, 8.014, 12.809], [7.44, 9.09, 13.031], [1.726, 1.518, 4.599], [8.524, 5.863, 11.611], [7.192, 0.738, 1.408], [2.777, 12.415, 3.901], [2.998, 9.137, 0.03], [3.86, 0.589, 0.915], [6.246, 6.592, 6.813]], "Te": [[4.483, 5.025, 9.876], [9.75, 0.041, 1.538], [13.129, 8.928, 11.06], [8.377, 5.656, 7.932], [2.004, 11.55, 12.727], [3.216, 7.535, 12.309], [6.489, 8.864, 5.688], [11.235, 5.616, 11.545], [11.493, 6.565, 2.999], [10.745, 8.737, 6.557], [9.73, 3.703, 0.29], [2.554, 6.877, 1.769], [9.77, 10.157, 10.322], [5.863, 1.472, 13.967], [13.4, 7.02, 0.024], [9.67, 1.83, 7.329], [11.177, 2.843, 3.958], [2.452, 0.312, 8.716], [11.936, 2.283, 10.522], [1.51, 12.744, 1.699], [6.162, 11.512, 12.307], [0.018, 8.7, 4.45], [0.276, 4.191, 12.245], [13.508, 0.447, 6.766], [3.372, 2.768, 2.658], [0.958, 2.676, 8.853], [3.901, 10.187, 3.253], [6.109, 13.06, 1.876], [1.252, 12.191, 6.08], [7.884, 3.233, 11.291], [6.975, 2.48, 3.408], [5.795, 5.113, 0.167], [6.511, 9.055, 0.982], [9.214, 10.976, 3.799], [7.276, 12.64, 5.127], [13.354, 12.947, 10.347], [4.589, 12.011, 8.218], [12.854, 12.832, 3.487], [5.108, 5.002, 5.081], [14.251, 3.818, 1.752], [12.687, 1.048, 13.86], [1.281, 9.442, 8.931], [4.729, 1.222, 9.954], [3.962, 14.544, 4.802], [10.632, 9.259, 1.314], [14.325, 6.043, 8.344]]}}, "run_times": ["melt and quench on a learned NEP in LAMMPS, and an anneal on PET-MAD-S 1.6, 6 runs (100 atoms): 1,015 to 1,423 s each on 4 vCPUs (AMD EPYC).", "r²SCAN+rVV10 relaxation in VASP, 6 runs (100 atoms): 556 to 1,253 s each on 16 vCPUs (AMD EPYC, Intel Xeon).", "r²SCAN response to a field in VASP, 4 runs (100 atoms): 1,361 to 2,710 s each on 16 vCPUs (AMD EPYC, Intel Xeon).", "r²SCAN+rVV10 force constants in VASP, 4 runs (100 atoms): 555 to 950 s each on 16 vCPUs (AMD EPYC, Intel Xeon).", "r²SCAN+rVV10 elastic constants in VASP, 6 runs (100 atoms): 723 to 2,025 s each on 16 vCPUs (AMD EPYC, Intel Xeon).", "HSE06 levels in VASP, 4 runs (100 atoms): 226 to 274 s each on 16 vCPUs (AMD EPYC, Intel Xeon).", "r²SCAN optical spectrum in VASP, 4 runs (100 atoms): 441 to 866 s each on 16 vCPUs (AMD EPYC, Intel Xeon)."]}